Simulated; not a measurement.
{"formula": "Y2Ru", "space_group": "I4/mcm", "property": "Mössbauer parameters", "of": {"nucleus": "99Ru"}, "method": {"name": "r²SCAN", "program": "dft", "known_error": "In our tests its isomer shifts missed 11 measured ones by 0.06 mm/s on average, of a range of 1.9."}, "notes": ["The parameters are for atoms at rest. Velocities are for the γ ray of 89.4 keV. The coupling is eQVzz, for the excited level's tabulated quadrupole moment Q of +231 mb (Stone, IAEA, INDC(NDS)-0833, 2021).", "The isomer shift is against Ru metal, from the density at the nucleus by a straight line that is fitted to the measured shifts of 11 sites. Four of those are complex ions, which we calculated in salts of our own choice. We haven't compared this nucleus's calculated couplings with measured ones."], "structure": {"cell": {"a": 6.782, "c": 6.372}, "sites": [["Y", "8h", 0.1837, 0.6837, 0], ["Ru", "4a", 0, 0, 0.25]], "relaxed_in": "r²SCAN", "starting_structure": "a calculated one from the Alexandria database"}, "values": {"sites": {"Ru": {"isomer_shift_mm_per_s": 0.12, "quadrupole_coupling_mm_per_s": -1.09, "Vzz_1e21_V_per_m2": -14.0, "asymmetry": 0, "Vzz_axis": "along c (towards a neighbouring Ru)"}}}, "ground_state": {"method": "r²SCAN", "program": "dft", "energy_above_hull_meV_per_atom": 30, "magnetic_order": "none"}, "notes_on_the_results": {"notes": ["By Löwdin's projections, Ru's d orbitals hold 7.63 electrons, and dxy + dx²−y² − (dxz + dyz)/2 − dz² is +0.04, with z along the axis of Vzz. These counts move charge from anions to cations, so they compare only between sites with like neighbours, and to about 0.03 electron. A positive imbalance makes Vzz more positive, but uneven p orbitals, which aren't counted, often outweigh it."]}, "run_times": {"this_property": ["r²SCAN single point with electric field gradients (6 atoms, 14×14×14 k-mesh): 7 s on 16 vCPUs (AMD EPYC).", "r²SCAN single point with electric field gradients (6 atoms, 11×11×11 k-mesh): 11 s on 4 vCPUs (AMD EPYC).", "r²SCAN single point (6 atoms, 576 k-points): 11 s on 4 vCPUs (AMD EPYC).", "Together these used 3.3 vCPU-minutes."]}}